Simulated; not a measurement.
{"formula": "Ba2InSbS5", "space_group": "Cmc2_1", "property": "spontaneous polarisation and its reversal", "method": {"name": "r²SCAN+rVV10, by the Berry phase along a path from a relaxed non-polar structure, at 0 K", "program": "The DFT code, with our own scripts for that structure, the path, the branch and the barrier", "known_error": "In our tests on 22 ferroelectric phases, the polarisation at 0 K was typically 28% from the one measured at finite temperature and usually too high, by half or more in all five with barriers under 5 meV per atom. At worst it was 6.6 times the measured one in SrBi₂Ta₂O₉ and 3.5 times in Sn₂P₂S₆, or 1.9 and 2.3 times other published values, which we took up only after seeing those misses. No measurement tests the barrier or the field."}, "notes": ["The polarisation is the change from the reference, a non-polar structure halfway to the reversed crystal, on the one branch that the Berry phase follows over 6 points of a path from there to the crystal, which are interpolated and not relaxed. It is the charge that this route carries, and one that moves other atoms, or turns whole molecules, can give another size or the opposite sign.", "The reference was relaxed with its symmetry held, and is given with its own axes, origin and order of sites.", "The reference is the top of the path. Another route could be easier.", "The ideal field comes from the path's steepest slope of the energy against the polarisation, with the whole crystal turning over at once. Real crystals switch at far lower fields, by moving the walls between domains, if they don't break down first.", "Of four far references that were found, DFT was given only the two that a learned potential, PET-OMat, chose after relaxing each itself. No value here is the potential's.", "References were sought only in the crystal's primitive cell. An antipolar order that needs a larger cell wasn't tried, and could lie far lower, even below the crystal.", "The values leave out spin–orbit coupling.", "The remaining notes are on the crystal's structure and ground state.", "The gap in r²SCAN+rVV10 is typically 20 to 30% too narrow, by our tests."], "caution": "Some of these results are doubtful; see the notes after them.", "values": {"spontaneous_polarisation_μC_per_cm2": 27.4, "switching_barrier_upper_bound_meV_per_atom": 103, "polar_well_depth_upper_bound_meV_per_atom": 103, "ideal_switching_field_upper_bound_MV_per_cm": 51.1, "its_components_along_the_axes_μC_per_cm2": {"c": 27.4}, "quanta_between_branches_μC_per_cm2": {"c": 42.3}, "shifts_along_the_polarisation_Å": {"Ba1": 0.39, "Ba2": 0.24, "In": 0.95, "Sb": 0.01, "S1": -0.41, "S2": 0.1, "S3": 0.11, "S4": 0.28, "S5": -0.09}, "reference_band_gap_eV": 0.48, "reference_energy_above_the_crystal_meV_per_atom": 103, "reference_structure": {"space_group": "Cmcm", "cell": {"a": 4.442, "b": 17.933, "c": 11.8}, "sites": [["Ba", "8f", 0, 0.3884, 0.0538], ["In", "4c", 0, 0.0836, 0.25], ["Sb", "4c", 0, 0.7264, 0.25], ["S", "4a", 0, 0, 0], ["S", "4c", 0, 0.5246, 0.25], ["S", "4c", 0, 0.8581, 0.25], ["S", "8f", 0, 0.198, 0.105]]}}, "structure": {"cell": {"a": 4.148, "b": 18.252, "c": 12.728}, "sites": [["Ba", "4a", 0, 0.1127, 0], ["Ba", "4a", 0, 0.131, 0.3808], ["In", "4a", 0, 0.4413, 0.2404], ["Sb", "4a", 0, 0.2189, 0.6664], ["S", "4a", 0, 0.0419, 0.6339], ["S", "4a", 0, 0.2833, 0.0289], ["S", "4a", 0, 0.3131, 0.3197], ["S", "4a", 0, 0.3528, 0.6877], ["S", "4a", 0, 0.4959, 0.909]], "relaxed_in": "r²SCAN+rVV10", "starting_structure": "a calculated one from the Alexandria database"}, "ground_state": {"method": "r²SCAN+rVV10", "program": "dft", "energy_above_hull_meV_per_atom": 10, "magnetic_order": "none"}, "notes_on_the_results": {"notes": ["The shifts of the crystal's sites run from the reference to the crystal, and are measured from the mean of the S atoms. The largest shift in any direction is 1.05 Å, of In.", "The path has a gap at every point that was calculated.", "The search went on to far references, which take a large shear, or a shift of over 1.2 Å for some atom or 0.56 Å as a root mean square. Their paths' values are printed only for comparison, since a real crystal may well not switch by so long a route.", "A far one, in space group C2/c, lies 243 meV per atom above the crystal. It gives no polarisation, since it has no gap, or one under 0.15 eV, in r²SCAN+rVV10 (whose gaps are usually too narrow).", "A far one, in space group C2/c, lies 250 meV per atom above the crystal. It gives no firm polarisation, since it has no gap, or one under 0.15 eV, in r²SCAN+rVV10 (whose gaps are usually too narrow). Followed across the little gap that is left, its path gives a polarisation of 57.3 μC/cm² along −c and a barrier of at most 369 meV per atom, which are too unsure to be given as values."]}, "run_times": {"this_property": ["r²SCAN+rVV10 relaxation, 6 runs (18 atoms): from 11 s (40 k-points, 2 steps) to 28 s (80 k-points, 6 steps) on 16 vCPUs (AMD EPYC), summing to 2.0 min.", "r²SCAN+rVV10 single point, 3 runs (18 atoms): from 11 s (80 k-points) to 57 s (240 k-points) on 16 vCPUs, summing to 80 s.", "r²SCAN+rVV10 single point with band energies, 8 runs (18 atoms): from 9 s (81 k-points, bands at 11 k-points) to 34 s (80 k-points, bands at 98 k-points) on 16 vCPUs (AMD EPYC), summing to 2.4 min.", "r²SCAN+rVV10 single point with Berry-phase polarisation, 17 runs (18 atoms): from 11 s (108 k-points) to 18 s (98 k-points) on 16 vCPUs (AMD EPYC), summing to 4.2 min.", "The learned potential PET-OMat, screening of polarisation-switching paths (18 atoms, 4 paths): 30 s on 4 vCPUs (AMD EPYC).", "Together these used 2.7 vCPU-hours."]}}